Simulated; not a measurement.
{"step": "HCl* + O* → OH* + Cl*", "face": "MnP-type RhSi(011)", "about": "Part of a network of reactions for the thermal atomic layer deposition of RhSi on itself. The slab was cut from the crystal at rev-vdW-DF2's lattice (a = 5.570, b = 3.107, c = 6.393 Å), and is 7.0 Å thick, with its lowest 50% of atoms held and Si outermost. In rev-vdW-DF2 it had the lowest surface energy of 38 endings of 9 low-index faces that aren't polar, each in its smallest cell, at chemical potentials midway between those of the film's equilibria with its two neighbouring solids. In rev-vdW-DF2's tests of this slab with Cl, CO and an adatom, a finer k-mesh than the energies' moved an energy of adsorption by up to 0.02 eV (1.2%), and more held layers by 0.05 eV (3.8%), where the percentages are of those energies' mean size. The film is taken to be this form of the crystal, though it may grow in another, or be amorphous.", "method": "Plane-wave PAW DFT in our DFT code. rev-vdW-DF2 made the structures and vibrations, from starts that learned potentials proposed, and r²SCAN+rVV10, optB88-vdW and RPBE are single points on those structures. optB88-vdW is close kin to rev-vdW-DF2, so their agreement shows little, and RPBE has no dispersion, so it binds large fragments too weakly. A star marks what is adsorbed. Each fragment is alone in its cell on a clean face, where a film that grows is crowded and rough. Energies are electronic, with no zero-point energy unless they say so. The slab is Rh48Si48, with its lowest 48 atoms held, in a cell of 1.58 nm² by 22.5 Å, with a dipole correction. Its k-mesh is 2×2 shifted for structures and 2×2 shifted for energies, which are extrapolated from a Gaussian smearing of 0.2 eV. Each energy had a search for lower electronic states. rev-vdW-DF2's also tested for a magnet, and the other methods have spin only where it found one. Wavenumbers are with the slab held still, so by the reduced mass the stretch of a bond to one of its atoms is too low, by up to about half where that atom is much the lighter. Reactants and products are each at their lowest found, and apart, from runs that aren't among those timed here. Atoms count as bonded within 1.22 times the sum of their covalent radii plus 0.1 Å, and hollows of different stacking aren't told apart.", "search": "The learned potential PET-MAD began 18 scans and 40 guesses with the bonds half made, and refined the lowest, which it also tried at 24 other places. Another learned potential climbed from 32 copies of the lowest tops. DFT tried 3 of the lowest paths, and a lower one may exist. Moves between sites and conformers are taken to be faster than the step. One calculator jumped between all these structures, which is the likely cause of any warning on its trajectory's energy.", "known_errors": ["Against 15 barriers of small molecules on Ru, Rh, Ir and NiAl, derived from measurements (three are those of functionals that match molecular beams, one of them RPBE), the mean absolute error was 0.41 eV (46% of the mean size) in rev-vdW-DF2, 0.50 (55%) in r²SCAN+rVV10, 0.35 (39%) in optB88-vdW and 0.16 (18%) in RPBE. On average rev-vdW-DF2 put the 7 from the gas 0.56 eV (77%) too low, the 5 splittings on the surface 0.29 eV (31%) too low and the 3 recombinations 0.28 eV (22%) too high. In rev-vdW-DF2, 29 differences between them of over 0.2 eV (0.87 on average) were 58% off, and 86% had the right sign. So rev-vdW-DF2 missed our pass mark (0.2 eV and 25%, with differences under 50% off and 85% right in sign). RPBE met it. Trends between faces are barely tested. No measured case had a halogen, a precursor or a large ligand, or was on Mo or a silicide.", "A random 162 steps were searched again on PET-MAD alone, about three times as hard and from another seed. In rev-vdW-DF2 its top was over 0.1 eV lower (about 14% of a typical barrier) in 24, and that much higher in 11. Only 10 of the lower ones were converged saddles that lead to the products, and those were at most 0.5 eV lower.", "As a test of the program alone, VASP made r²SCAN+rVV10 single points on the same structures for 1099 steps of smaller fragments without spin. Its barriers differed from our DFT code's by a mean 0.004 eV (0.6% of their mean size), and by at most 0.03."], "outcome": "The top is a saddle that was converged on DFT's forces, with a negative curvature along its mode. DFT relaxations from its two sides gave the structures before and after it. Those could stop at 0.05 eV/Å, so either may be a shelf and no true minimum.", "top_above_the_reactants_eV": {"rev-vdW-DF2": 0.04, "r²SCAN+rVV10": 0.03, "optB88-vdW": 0.05, "RPBE": 0.05, "range": "0.02 eV, of values near zero (0.02 eV without RPBE)"}, "reaction_energy_eV": {"rev-vdW-DF2": -2.39, "r²SCAN+rVV10": -2.62, "optB88-vdW": -2.37, "RPBE": -2.49, "range": "0.25 eV, 10% of their mean size (0.25 eV without RPBE)", "signs": "agree"}, "rates": {"about": "By transition-state theory, at kT/h over the highest in free energy of the top and the two sides, with no tunnelling, diffusion or count of equivalent paths. Where two fragments meet, a constant is per site, and is to be multiplied by both coverages. The adsorbate's atoms vibrate harmonically on a rigid slab, with imaginary modes and those under 50 cm⁻¹ raised to that, which understates the entropy of what is loosely bound.", "°C": [200, 300, 400], "forward": {"rev-vdW-DF2_zero_point_change_to_the_top_eV": 0.0, "rev-vdW-DF2_prefactor_over_the_top_at_300_°C_per_s": "5.9e+12", "log10_rate_constant_per_s": {"rev-vdW-DF2": [12.3, 12.4, 12.5], "r²SCAN+rVV10": [12.4, 12.5, 12.6], "optB88-vdW": [12.2, 12.3, 12.4], "RPBE": [12.2, 12.3, 12.4], "range": [0.2, 0.2, 0.2], "range_without_RPBE": [0.2, 0.2, 0.2]}}, "backward": {"rev-vdW-DF2_zero_point_change_to_the_top_eV": -0.12, "rev-vdW-DF2_prefactor_over_the_top_at_300_°C_per_s": "2.9e+13", "log10_rate_constant_per_s": {"rev-vdW-DF2": [-11.2, -6.8, -3.8], "r²SCAN+rVV10": [-13.5, -8.8, -5.4], "optB88-vdW": [-11.2, -6.8, -3.7], "RPBE": [-12.4, -7.8, -4.6], "range": [2.3, 2.0, 1.7], "range_without_RPBE": [2.3, 2.0, 1.7]}}}, "in_rev-vdW-DF2": {"apart": {"HCl*": "no bond to the slab", "O*": "O to 1 Rh and 1 Si", "Cl*": "Cl to 1 Si", "OH*": "O to 1 Si"}, "along_the_path": {"before": {"eV_against_the_top_on_the_structures_mesh": -0.01, "parting_Cl1–H2_Å": 1.33, "forming_H2–O3_Å": 3.28, "bonded": "O to 1 Rh and 1 Si"}, "top": {"eV_against_the_top_on_the_structures_mesh": 0.0, "parting_Cl1–H2_Å": 1.32, "forming_H2–O3_Å": 2.75, "bonded": "O to 1 Rh and 1 Si"}, "after": {"eV_against_the_top_on_the_structures_mesh": -1.75, "parting_Cl1–H2_Å": 2.29, "forming_H2–O3_Å": 0.98, "bonded": "Cl to 2 Rh; O to 1 Si"}}, "at_the_top": {"bonds_to_the_slab_Å": {"O3–Si(s)": [1.61], "O3–Rh(s)": [2.2]}, "own_bonds_Å": {"Cl1–H2": 1.32}, "bader_charge_e": -1.34, "bader_charges_e": {"Cl1": -0.32, "H2": 0.28, "O3": -1.3}, "work_function_eV": {"clean": 4.84, "with_it": 5.24}, "d_band_centre_of_the_bonded_atoms_when_clean_eV": -2.07, "largest_move_of_a_slab_atom_Å": 0.22, "wavenumbers_cm-1": "168i 28 48 69 171 254 288 749 2500", "structure_Å": "Cl1 0.00 0.00 2.67; H2 0.50 -0.62 1.62; O3 0.25 -3.33 1.23; Rh(s) -0.65 -4.26 -0.56; Si(s) 1.47 -3.08 0.21"}}, "run_times": ["a search for a fragment's poses with the learned potential PET-MAD (98 atoms): 160 s on 16 vCPUs (AMD EPYC).", "a search for a step's saddles with the learned potential PET-MAD (99 atoms): 2,131 s on 16 vCPUs (Intel Xeon).", "rev-vdW-DF2 search for a saddle and its ends in our DFT code, with the learned potential PET-MAD choosing the steps, 2 runs (99 atoms): 474 to 1,801 s each on 16 vCPUs (AMD EPYC).", "rev-vdW-DF2 relaxation of a slab in our DFT code (96 atoms): 34 s on 16 vCPUs (AMD EPYC).", "rev-vdW-DF2 single point on a slab in our DFT code, with a search for lower electronic states, 3 runs (96 to 99 atoms): 20 to 224 s each on 16 vCPUs (AMD EPYC).", "r²SCAN+rVV10 single point on a slab in our DFT code, with a search for lower electronic states, 2 runs (96 to 99 atoms): 98 to 231 s each on 16 vCPUs (AMD EPYC).", "optB88-vdW single point on a slab in our DFT code, with a search for lower electronic states, 2 runs (96 to 99 atoms): 27 to 34 s each on 16 vCPUs (AMD EPYC).", "RPBE single point on a slab in our DFT code, with a search for lower electronic states, 2 runs (96 to 99 atoms): 19 to 24 s each on 16 vCPUs (AMD EPYC).", "searches for saddles and their ends with a learned potential, and not DFT (99 atoms): 41 s on one shared H100.", "rev-vdW-DF2 force constants of an adsorbate by finite differences in our DFT code (99 atoms): 438 s on 16 vCPUs (AMD EPYC)."]}